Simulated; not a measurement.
{"formula": "Be3Mn4Si3O12S", "space_group": "P-43n", "property": "the elastic constants, and the bulk, shear and Young's moduli", "method": {"name": "small strains, starting from the crystal as relaxed in vdW-DF-cx", "program": "VASP 6.6.1", "run_in": "vdW-DF-cx", "as_run": ["VASP strained the relaxed crystal, in vdW-DF-cx."], "in_general": "The cell is strained slightly along each independent direction, its atoms are relaxed, and the elastic constants are read from the stresses, in the ground state's own method and magnetic order. The moduli are Hill's means for a dense polycrystal at 0 K. They say how a perfect crystal gives at first, and nothing of when it yields or breaks. Our DFT code, VASP or ABINIT gives the forces and stresses, and our own scripts fit the constants to them. Outside our DFT code they also relax the atoms, and they correct VASP's stress for its cutoff."}, "notes": ["VASP strained the relaxed crystal, in vdW-DF-cx."], "values": {"bulk_modulus_in_GPa": 115, "shear_modulus_in_GPa": 41, "Young's_modulus_in_GPa": 110}, "structure": {"cell": {"a": 8.254}, "sites": [["Be", "6c", 0.25, 0.5, 0], ["Mn", "8e", 0.1661, 0.1661, 0.1661], ["Si", "6d", 0.25, 0, 0.5], ["O", "24i", 0.0886, 0.3603, 0.6395], ["S", "2a", 0, 0, 0]], "relaxed_in": "vdW-DF-cx", "starting_structure": "a calculated one from the Materials Project"}, "notes_on_the_results": {"notes": ["Elastic constants in GPa (atoms relaxed under strains of about 1%, averaged over magnetic domains): C₁₁ = 155, C₁₂ = 94.2, C₄₄ = 49.6.", "A polycrystal, by Hill's mean: bulk modulus 115 GPa, shear modulus 40.8 GPa, Young's modulus 110 GPa, Poisson's ratio 0.34."]}, "run_times": {"this_calculation": ["The learned potential PET-OMat, finite-difference Hessian to precondition DFT's relaxation, 5 runs (46 atoms): 11 to 21 s each on 4 vCPUs (AMD EPYC), summing to 87 s.", "VASP, vdW-DF-cx relaxation in a fixed cell for the elastic constants, 5 runs (46 atoms, 36 k-points, spin-polarised): from 19 min (2 steps) to 39 min (4 steps) on 32 vCPUs, summing to 2.6 h.", "Together these used 82 vCPU-hours."]}}